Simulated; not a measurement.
{"material": "amorphous Ta₀.₆Ti₀.₄O₁.₆₇N₀.₄₂ on GaN", "family": "amorphous insulators on GaN and silicon carbide", "design": {"channel": "GaN", "host": "Ta", "guest": "Ti", "share": 0.4, "nitrogen": 0.2}, "what": "one cell of amorphous Ta₀.₆Ti₀.₄O₁.₆₇N₀.₄₂", "formula": "Ta20Ti13N14O55", "method": "Quenched from the melt with the learned potential PET-MAD, which also gave the vibrations, and relaxed with its cell in r²SCAN (our DFT code). The gap with vibrations is from one snapshot, so its difference from the gap at rest is noisy. A gap is at Γ. It passes over one filled level for every 20 anions, and up to as many empty ones that are spread over fewer than ten atoms. The optical permittivity is from r²SCAN in VASP.", "check_against_measurements": {"summary": "Barriers for holes were compared with 18 photoemission values from three groups, mostly of simple oxides on GaN. A change of insulator within one group's values was 0.63 eV off, against 1.03 eV for predicting no change, but among the metal oxides alone it was hardly better than predicting no change. Barriers for electrons failed the same check (1.6 eV off, no better than no change), and oxynitrides, the interface's own dipole and the other properties are unchecked.", "properties": {"barrier for holes": {"bar": "missed, with an error in a change of 0.63 eV, where 0.5 was allowed and predicting no change gives 1.03", "least_change_taken_as_resolved": "0.65 eV"}}, "failed": {"barrier for electrons": "an error in a change of 1.63 eV, against a bar of 0.50 and 1.60 for predicting no change"}}, "known_limit": "Against 12 measured cases on GaN and SiC, ten of this method's conduction edges were within about 0.8 eV, as often high as low. MgO's was about 3 eV too low, and that of an oxide of Al and Ti 1.5 eV too high. So a change in the barrier for electrons between insulators was no better than predicting none.", "caveats": ["By our own rule, a cell is partly crystallised if its cations' strongest Bragg peak is over half a perfect crystal's. Glassy ones have 0.15 to 0.4 of it, and some lie between.", "The hybrid's gaps of these glasses can miss those of real films by about 2 eV either way. Silica's is 9.9 eV against a measured 8.9 (Afanas'ev and Stesmans, 2000), and MgO's barriers on GaN are 2.3 eV for holes and 0.1 for electrons, against a measured 1.2 and 2.8 (Supardan and colleagues, 2019)."], "quench_ps": 13.8, "partly_crystallised": false, "density_g_cm3": 5.904, "optical_permittivity_zz": 4.58, "gap_ev": {"r2scan": 2.788, "hse06": 3.748, "dielectric_dependent_pbe0": 4.236, "dielectric_dependent_pbe0_with_vibrations": 4.28}, "cations": {"Ta": {"anions_around": 5.55, "median_bond_angstrom": 1.984}, "Ti": {"anions_around": 4.923, "median_bond_angstrom": 1.912}}, "largest_force_left_ev_angstrom": 0.046, "structure_from_learned_potential": {"lattice_angstrom": [[11.454, 0.0, 0.0], [0.0, 11.454, 0.0], [0.0, 0.0, 11.454]], "sites_fractional": [["O", 0.8052, 0.5065, 0.6985], ["O", 0.3067, 0.2937, 0.5778], ["O", 0.9847, 0.3748, 0.5634], ["O", 0.2481, 0.3108, 0.0858], ["Ta", 0.8195, 0.6732, 0.6155], ["Ti", 0.512, 0.6109, 0.6601], ["N", 0.7144, 0.0562, 0.5089], ["Ti", 0.0208, 0.4871, 0.4562], ["O", 0.0506, 0.5071, 0.7699], ["N", 0.405, 0.0814, 0.709], ["Ta", 0.0425, 0.7441, 0.1105], ["O", 0.6556, 0.6997, 0.6855], ["Ti", 0.8048, 0.1763, 0.2313], ["O", 0.7046, 0.3012, 0.4691], ["N", 0.731, 0.9082, 0.3215], ["Ta", 0.2718, 0.7387, 0.6046], ["Ta", 0.5721, 0.8035, 0.8226], ["Ta", 0.831, 0.178, 0.5332], ["N", 0.5729, 0.4976, 0.3175], ["Ta", 0.2156, 0.9938, 0.1395], ["O", 0.3014, 0.8982, 0.5812], ["O", 0.2008, 0.715, 0.75], ["O", 0.5316, 0.7484, 0.3792], ["Ta", 0.2136, 0.4783, 0.1318], ["O", 0.4374, 0.3276, 0.9192], ["O", 0.6889, 0.7282, 0.9237], ["O", 0.4762, 0.106, 0.9617], ["O", 0.4901, 0.8686, 0.942], ["N", 0.9221, 0.2545, 0.1183], ["N", 0.8924, 0.1745, 0.3626], ["O", 0.0681, 0.9722, 0.4356], ["N", 0.6421, 0.1506, 0.2858], ["N", 0.5556, 0.2463, 0.6912], ["Ta", 0.6571, 0.6433, 0.3293], ["N", 0.6066, 0.9527, 0.7421], ["O", 0.0508, 0.4486, 0.1062], ["O", 0.9603, 0.4529, 0.3153], ["O", 0.4584, 0.2846, 0.4216], ["O", 0.9318, 0.0706, 0.9298], ["N", 0.1047, 0.8856, 0.0744], ["Ti", 0.2735, 0.3535, 0.4278], ["Ta", 0.4413, 0.199, 0.5824], ["Ta", 0.6068, 0.3118, 0.3363], ["Ta", 0.3976, 0.801, 0.2839], ["O", 0.6951, 0.1532, 0.8698], ["O", 0.4826, 0.5959, 0.8173], ["O", 0.0416, 0.6719, 0.9589], ["Ti", 0.4468, 0.9518, 0.6319], ["O", 0.158, 0.1049, 0.0216], ["Ta", 0.1326, 0.8325, 0.3938], ["Ti", 0.6147, 0.013, 0.368], ["O", 0.1696, 0.639, 0.1542], ["O", 0.6573, 0.7403, 0.1726], ["O", 0.3723, 0.6094, 0.5818], ["O", 0.1204, 0.7458, 0.5359], ["O", 0.8673, 0.0282, 0.1513], ["O", 0.838, 0.5079, 0.024], ["O", 0.2485, 0.9161, 0.296], ["Ti", 0.0495, 0.1322, 0.4007], ["Ta", 0.3942, 0.2456, 0.0602], ["O", 0.5745, 0.4804, 0.606], ["O", 0.7511, 0.3412, 0.2312], ["O", 0.4178, 0.6629, 0.2025], ["Ta", 0.8938, 0.4243, 0.1631], ["O", 0.0319, 0.7655, 0.2884], ["O", 0.3507, 0.8746, 0.1139], ["O", 0.6405, 0.9668, 0.0831], ["O", 0.6393, 0.4181, 0.8411], ["Ta", 0.9333, 0.4016, 0.7161], ["Ti", 0.7473, 0.9578, 0.6302], ["O", 0.3477, 0.5105, 0.0409], ["O", 0.9584, 0.2904, 0.837], ["O", 0.2935, 0.7472, 0.4079], ["O", 0.868, 0.7665, 0.1013], ["O", 0.0018, 0.157, 0.5472], ["O", 0.4457, 0.7863, 0.7024], ["Ti", 0.6649, 0.3766, 0.6905], ["O", 0.819, 0.8284, 0.5683], ["N", 0.4873, 0.324, 0.1716], ["Ta", 0.7273, 0.6289, 0.0563], ["N", 0.5855, 0.5341, 0.0545], ["Ti", 0.4784, 0.9732, 0.0778], ["O", 0.1737, 0.2475, 0.3823], ["O", 0.3048, 0.4521, 0.2683], ["O", 0.9452, 0.6049, 0.527], ["O", 0.7817, 0.5736, 0.2213], ["O", 0.9238, 0.713, 0.742], ["Ti", 0.0578, 0.6605, 0.8051], ["Ta", 0.999, 0.1141, 0.0744], ["Ti", 0.5443, 0.1164, 0.8114], ["Ta", 0.8482, 0.1583, 0.8137], ["O", 0.4841, 0.0449, 0.4995], ["Ta", 0.7594, 0.8908, 0.1657], ["O", 0.0906, 0.0759, 0.227], ["O", 0.7306, 0.6296, 0.4691], ["N", 0.802, 0.2788, 0.679], ["O", 0.1795, 0.478, 0.4612], ["O", 0.3638, 0.093, 0.138], ["Ta", 0.4698, 0.498, 0.1811], ["O", 0.4947, 0.9401, 0.2611], ["Ti", 0.5116, 0.4705, 0.917], ["N", 0.8581, 0.0561, 0.6852]]}, "structure_after_r2scan": {"lattice_angstrom": [[11.437, 0.31, -0.009], [0.31, 11.398, 0.11], [-0.009, 0.11, 11.481]], "sites_fractional": [["O", 0.8096, 0.5073, 0.6989], ["O", 0.3075, 0.3076, 0.5766], ["O", 0.0203, 0.3788, 0.5864], ["O", 0.2523, 0.316, 0.0655], ["Ta", 0.8188, 0.6676, 0.61], ["Ti", 0.5156, 0.6131, 0.6594], ["N", 0.7074, 0.054, 0.5104], ["Ti", 0.0222, 0.4776, 0.4589], ["O", 0.0445, 0.5073, 0.7946], ["N", 0.4018, 0.0924, 0.7106], ["Ta", 0.0453, 0.7532, 0.1102], ["O", 0.6523, 0.7031, 0.681], ["Ti", 0.8008, 0.1696, 0.2294], ["O", 0.6985, 0.2959, 0.4662], ["N", 0.7293, 0.9033, 0.3259], ["Ta", 0.2709, 0.7475, 0.6138], ["Ta", 0.5691, 0.7988, 0.8228], ["Ta", 0.8244, 0.1732, 0.5305], ["N", 0.5693, 0.4953, 0.3152], ["Ta", 0.2177, 0.0019, 0.142], ["O", 0.2882, 0.9114, 0.5886], ["O", 0.1965, 0.7153, 0.7548], ["O", 0.5322, 0.7456, 0.3844], ["Ta", 0.2146, 0.4758, 0.1233], ["O", 0.4438, 0.3341, 0.9107], ["O", 0.6925, 0.7276, 0.923], ["O", 0.4836, 0.1086, 0.9593], ["O", 0.4868, 0.8706, 0.9407], ["N", 0.9165, 0.2482, 0.1162], ["N", 0.8855, 0.1644, 0.3627], ["O", 0.059, 0.9734, 0.431], ["N", 0.6393, 0.1468, 0.2813], ["N", 0.5615, 0.2426, 0.6865], ["Ta", 0.6553, 0.6355, 0.33], ["N", 0.6015, 0.9504, 0.7411], ["O", 0.0522, 0.4482, 0.1318], ["O", 0.9485, 0.4223, 0.3325], ["O", 0.4537, 0.2829, 0.4162], ["O", 0.9313, 0.0592, 0.9261], ["N", 0.0961, 0.9023, 0.085], ["Ti", 0.2737, 0.3538, 0.4216], ["Ta", 0.4409, 0.2039, 0.5825], ["Ta", 0.6019, 0.3117, 0.3319], ["Ta", 0.3985, 0.8062, 0.2893], ["O", 0.6996, 0.1514, 0.8621], ["O", 0.4937, 0.6075, 0.8208], ["O", 0.0325, 0.6974, 0.9536], ["Ti", 0.4343, 0.9571, 0.6341], ["O", 0.1541, 0.1086, 0.0187], ["Ta", 0.1326, 0.8325, 0.3947], ["Ti", 0.6116, 0.0124, 0.3688], ["O", 0.1755, 0.6419, 0.1304], ["O", 0.6584, 0.7387, 0.1759], ["O", 0.3717, 0.6122, 0.591], ["O", 0.1207, 0.7509, 0.5398], ["O", 0.8653, 0.0218, 0.1534], ["O", 0.8443, 0.5042, 0.0287], ["O", 0.2472, 0.9203, 0.2987], ["Ti", 0.0482, 0.1353, 0.3993], ["Ta", 0.4047, 0.25, 0.0501], ["O", 0.5774, 0.4787, 0.6088], ["O", 0.7458, 0.3362, 0.2315], ["O", 0.4151, 0.6654, 0.2084], ["Ta", 0.8926, 0.4141, 0.1731], ["O", 0.0432, 0.7571, 0.2881], ["O", 0.3522, 0.8777, 0.1185], ["O", 0.6388, 0.9651, 0.0842], ["O", 0.6474, 0.4133, 0.8447], ["Ta", 0.943, 0.4005, 0.7261], ["Ti", 0.7448, 0.9537, 0.6312], ["O", 0.3572, 0.5133, 0.0352], ["O", 0.9621, 0.2775, 0.8384], ["O", 0.299, 0.7556, 0.4184], ["O", 0.8705, 0.7616, 0.1108], ["O", 0.998, 0.1642, 0.5431], ["O", 0.439, 0.7921, 0.7028], ["Ti", 0.6677, 0.3699, 0.6947], ["O", 0.8081, 0.8239, 0.5586], ["N", 0.4911, 0.3251, 0.1656], ["Ta", 0.7311, 0.6268, 0.0585], ["N", 0.5906, 0.5378, 0.0548], ["Ti", 0.4786, 0.9729, 0.0744], ["O", 0.1751, 0.2481, 0.3856], ["O", 0.303, 0.4506, 0.2584], ["O", 0.9487, 0.6055, 0.5203], ["O", 0.783, 0.5644, 0.2244], ["O", 0.9173, 0.7157, 0.7352], ["Ti", 0.0517, 0.6654, 0.8056], ["Ta", 0.996, 0.1033, 0.0694], ["Ti", 0.5494, 0.1116, 0.8064], ["Ta", 0.8517, 0.1523, 0.8065], ["O", 0.4765, 0.0452, 0.5015], ["Ta", 0.7597, 0.8877, 0.1712], ["O", 0.0934, 0.0876, 0.2277], ["O", 0.7299, 0.6164, 0.4691], ["N", 0.8131, 0.2803, 0.6733], ["O", 0.1778, 0.4856, 0.4431], ["O", 0.3627, 0.0975, 0.1291], ["Ta", 0.4699, 0.5037, 0.1729], ["O", 0.4923, 0.9421, 0.2653], ["Ti", 0.5185, 0.4745, 0.9174], ["N", 0.8593, 0.0487, 0.679]]}, "run_times": ["r²SCAN and HSE06 on the channel's crystal in our DFT code (4 atoms): 11 s on 16 vCPUs (Intel Xeon).", "melt, quench and vibrations of the glass with PET-MAD, 6 runs (102 atoms): 1,870 to 2,064 s each on 4 vCPUs (AMD EPYC).", "r²SCAN relaxation of the glass in our DFT code, 6 runs (102 atoms): 342 to 1,065 s each on 16 vCPUs (Intel Xeon).", "levels of the glass in our DFT code, once with HSE06 and twice with dielectric-dependent PBE0, 6 runs (102 atoms): 423 to 748 s each on 16 vCPUs (Intel Xeon).", "melt and quench of the insulator on the channel with PET-MAD, 10 runs (284 atoms): 1,243 to 2,596 s each on 16 vCPUs (AMD EPYC).", "r²SCAN relaxation of the stack in our DFT code, 10 runs (374 atoms): 586 to 868 s each on 16 vCPUs (Intel Xeon)."]}